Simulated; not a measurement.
{"formula": "Hf6P2S", "space_group": "C2/m", "property": "optical response and colour of a metal", "method": {"name": "r²SCAN", "program": "dft", "known_error": "In our tests on 21 metals, its reflectance near 633 nm missed the measured one by 4 percentage points in the median, but by 19 to 28 in copper, TiN and AuAl₂, and in an earlier test by 38 in VN."}, "notes": ["The spectrum is that of independent particles, without local fields or spin–orbit coupling. The free electrons' damping isn't calculated, but taken as 0.1 eV. The transitions between bands are smeared by 0.1 eV, and their lifetimes, which would smooth peaks and dips, are left out.", "A reflectance is a flat surface's at normal incidence, and the colour is that of its mirror reflection in daylight. They and ε are means over polarisations. The film is free-standing and has that mean ε, and the sunlight is AM1.5G. The sphere is far smaller than the wavelength, and a value for a range is a mean over photon energy.", "The lowest plasmon is taken as the first energy at which ε₁ rises through zero with an ε₂ under 2, or under 5 if that zero is sharp. The strongest peak of energy loss can lie far higher. Over 8 eV ε₁ often grazes zero, so the plasmon can be many eV wide, and another zero could have counted. Its energy hasn't been tested against measurement."], "structure": {"cell": {"a": 11.465, "b": 3.488, "c": 8.332, "beta": 91.24}, "sites": [["Hf", "4i", 0.0626, 0, 0.7176], ["Hf", "4i", 0.349, 0, 0.9397], ["Hf", "4i", 0.3539, 0, 0.5649], ["P", "4i", 0.2632, 0, 0.2534], ["S", "2a", 0, 0, 0]], "relaxed_in": "r²SCAN", "starting_structure": "a calculated one from the Alexandria database"}, "values": {"unscreened_plasma_energy_of_free_electrons_eV": 3.1, "least_unscreened_plasma_energy_over_polarisations_eV": 2.83, "polarisation_of_plasmon_and_onset": "in the direction in which the crystal conducts best", "lowest_plasmon_eV": 19.57, "interband_onset_eV": null, "reflectance_percent": {"450 nm": 47, "550 nm": 50, "633 nm": 52, "650 nm": 53}, "permittivity_at_633_nm": {"ε1": 1.3, "ε2": 20}, "interband_ε2": {"0.5 eV": 40, "0.75 eV": 39, "1 eV": 34, "1.25 eV": 31, "1.5 eV": 28, "2 eV": 19, "3 eV": 14, "5 eV": 8.8}, "colour_CIELAB": {"L*": 76, "a*": 1, "b*": 3, "C*": 3}, "sunlight_absorbed_by_an_opaque_piece_percent": 45, "daylight_through_a_10_nm_film_percent": 25, "width_of_hyperbolic_range_eV": 0.0, "absorption_of_a_small_sphere_in_water_um2_per_um3": {"400 to 700 nm": 15, "700 to 1350 nm": 4.7}, "mean_interband_ε2_from_800_to_2500_nm": 34}, "ground_state": {"method": "r²SCAN", "program": "dft", "energy_above_hull_meV_per_atom": 72, "magnetic_order": "none"}, "notes_on_the_results": {"notes": ["The free electrons' plasma energy is 3.10 eV (3.4 along b, 3.1 at 18° from a and 2.8 at 17° from c). The plasmon is given for light polarised in the direction in which the crystal conducts best. That polarisation's ε₁ first rises through zero at 0.63 eV, but with an ε₂ of 46 that is too damped to count as a plasmon. The lowest zero that is sharp, or has little loss, is the plasmon at 19.57 eV.", "For light polarised in the direction in which the crystal conducts best, the ε₂ of the transitions between bands is already over 1 at 0.3 eV, the lowest energy that is looked at, so no onset is given. A clear window, in which it stays under 1 just above the plasmon, is looked for only where the plasmon lies under 5 eV.", "At 633 nm, by axis, ε is −0.35 + 18i at 43° from a, 2.1 + 22i along b and 2.1 + 20i at 42° from c. Depending on the polarisation, the reflectance runs from 51 to 54%, a contrast of 3 points.", "The absorption of a small sphere of it in water has no strong, clear peak between 0.5 and 5 eV, but rises to 47 μm² per μm³ by 5 eV. The sphere's plasmon needs ε₁ near −3.5 and a small ε₂.", "From 5.43 eV to 6.81 eV, ε₁ is negative for one polarisation and positive for another, and that is the widest of several such stretches. But to count as hyperbolic it has to be larger in size than ε₂ in both, and no such range is 0.05 eV wide. Within that stretch it comes nearest at 6.08 eV, where ε is −2.1 + 9.8i at 44° from c and 0.95 + 8.5i along b."]}, "run_times": {"this_property": ["r²SCAN single point with independent-particle optics (9 atoms, 432 k-points, 216-point k-mesh for the optics, 166 bands, k·p interpolation between the k-points): 54 s on 16 vCPUs (Intel Xeon)."]}}